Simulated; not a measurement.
{"formula": "AgNiCo2F8", "space_group": "Cmmm", "property": "effective masses", "method": {"name": "r²SCAN+U without spin–orbit coupling or phonons, as the bare bands' conductivity masses, averaged over each edge's carriers at 300 K", "program": "The DFT code and BoltzTraP2 26.3.1"}, "notes": ["A carrier's mass is the harmonic mean over directions.", "The distance to the next band is the least at one k-point, among the states within 0.1 eV of the edge.", "The moments are held in their order, which a real crystal may have lost at 300 K. Another order, even of nearly the same energy, can halve or double a heavy mass.", "Values are capped at 50 mₑ. A heavier mass is only rough, and the interpolation's noise can make it far too light.", "These masses can depend strongly on the U, and with the same U two codes differed by a quarter in one of our tests. Real carriers in such a crystal may hop as small polarons, which are left out.", "The remaining notes are on the crystal's structure and ground state.", "r²SCAN+U can choose the wrong magnetic order, or give one to a crystal that really has none."], "caution": "Some of these results are doubtful; see the notes after them.", "values": {"electron_mass_mₑ": 2.0, "electron_masses_by_direction_mₑ": {"along b": 1.0, "along a": 2.0, "along c": "over 50"}, "electron_density_of_states_mass_mₑ": 3.1, "effective_density_of_conduction_states_at_300_K_per_cm3": 1.3e+20, "distance_to_the_next_conduction_band_of_its_spin_eV": 3.37, "hole_mass_mₑ": 5.1, "hole_masses_by_direction_mₑ": {"along a": 1.9, "along c": 16, "along b": "over 50"}, "hole_density_of_states_mass_mₑ": 8.9, "effective_density_of_valence_states_at_300_K_per_cm3": 6.7e+20, "distance_to_the_next_valence_band_of_its_spin_eV": 0.09}, "structure": {"cell": {"a": 6.673, "b": 6.644, "c": 6.595}, "sites": [["Ag", "2a", 0, 0, 0], ["Ni", "2d", 0, 0, 0.5], ["Co", "4l", 0, 0.5, 0.2599], ["F", "4i", 0, 0.3156, 0], ["F", "4j", 0, 0.3023, 0.5], ["F", "8o", 0.2044, 0, 0.2767]], "relaxed_in": "r²SCAN+U (U = 2.4 eV on Ni and 2.3 eV on Co)", "starting_structure": "a calculated one from the Alexandria database"}, "ground_state": {"method": "r²SCAN+U", "program": "dft", "energy_above_hull_meV_per_atom": 28, "magnetic_order": "antiferromagnetic", "kind_of_order_is_decided_in_this_method": false}, "notes_on_the_results": {"notes": ["Electrons: 1.02 mₑ along b, 2.03 along a and 50 along c, with a harmonic mean of 2.01. Their density-of-states mass, with all bands and valleys, is 3.06 mₑ. At the edge's own wavevector, the next band of its spin lies 3.47 eV higher. Among the states within 0.1 eV of the edge, that vertical distance falls to about 3.37 eV.", "Holes: 1.92 mₑ along a, 16.0 along c and 2300 along b, with a harmonic mean of 5.15. Their density-of-states mass, with all bands and valleys, is 8.94 mₑ. At the edge's own wavevector, the next band of its spin lies 0.12 eV lower. Among the states within 0.1 eV of the edge, that vertical distance falls to about 0.09 eV.", "The gap of these bands, 0.14 eV, is well under HSE06's, 1.03, but HSE06 can overstate the gaps of such compounds, so either may be the nearer.", "The real crystal may be a metal, without these band edges.", "The magnetic cell is twice as large as the crystal's primitive cell. That folds the bands, so the next band can be the same one, brought from another wavevector.", "The remaining notes are on the crystal's structure and ground state.", "The magnetic order is undecided, since the lowest states are too close to rank with confidence.", "The crystal has moments on Ag, which has no U, and in our tests on such compounds so narrow a gap in r²SCAN+U was typically a seventh of HSE06's."], "on_the_method": {"known_error": "We have no test on magnets or on bands as narrow as its holes', whose masses depend strongly on the functional and the U, and whose real carriers often hop as small polarons."}}, "run_times": {"this_property": ["r²SCAN+U single point with band energies, 6 runs (24 atoms, 320 k-points, spin-polarised): from 21 s (bands at 1 k-point) to 91 s (bands at 320 k-points) on 16 vCPUs (AMD EPYC), summing to 6.1 min.", "BoltzTraP2, band interpolation and Boltzmann transport (24 atoms, 10 bands, 496 irreducible k-points): 7 s on 4 vCPUs (AMD EPYC).", "Together these used 98 vCPU-minutes."]}}